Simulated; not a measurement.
{"formula": "TlBe2(BO3)F2", "space_group": "R32", "property": "Raman spectrum", "method": {"name": "harmonic modes at Γ, from force constants, Born charges and Raman tensors by perturbation theory in r²SCAN, with Placzek's formula for a powder's areas at 532 nm and 300 K, off resonance", "program": "The DFT code, with our own scripts for the modes, their symmetries and their areas", "known_error": "In our tests on 40 insulators, half of 110 measured Raman lines were met within 1.4%, and nine in ten within 7%; the line of largest area was the one that is measured strongest in 8 of 10 crystals (whose spectra we took from memory), and no efficiency was set against a measured one."}, "notes": ["Strongest means of largest area. Widths aren't calculated, and a narrow line may stand taller.", "Only a few kinds of bond are examined in naming a mode's motion, so it may also stretch others.", "The vibrations are calculated without spin–orbit coupling, which can shift them with such heavy atoms.", "Stability away from Γ wasn't calculated.", "The remaining notes are on the crystal's structure and ground state.", "The gap in r²SCAN is typically 20 to 30% too narrow, by our tests.", "With spin–orbit coupling a gap in r²SCAN is usually too narrow, so it needn't be nearer the real one than the gap without."], "caution": "Some of these results are doubtful; see the notes after them.", "structure": {"cell": {"a": 4.439, "c": 19.669}, "sites": [["Tl", "3a", 0, 0, 0], ["Be", "6c", 0, 0, 0.195], ["B", "3b", 0, 0, 0.5], ["O", "9e", 0.3088, 0, 0.5], ["F", "6c", 0, 0, 0.273]], "relaxed_in": "r²SCAN", "starting_structure": "a measured one from the Crystallography Open Database"}, "values": {"lines_allowed_by_symmetry": 11, "strongest_line_cm-1": 109, "strongest_line_percent_of_area": 25, "strongest_line_efficiency_1e-9_per_cm_per_sr": 7.7, "total_efficiency_1e-9_per_cm_per_sr": 31, "lines": [{"frequency_cm-1": 49, "symmetry": "E", "area_percent_of_strongest": null, "kinetic_energy_and_motion": "O 36%, Tl 35%"}, {"frequency_cm-1": 109, "symmetry": "E", "area_percent_of_strongest": 100, "kinetic_energy_and_motion": "F 64%, O 34%"}, {"frequency_cm-1": 206, "symmetry": "E", "area_percent_of_strongest": 58, "kinetic_energy_and_motion": "F 91%"}, {"frequency_cm-1": 344, "symmetry": "A1", "area_percent_of_strongest": 70, "kinetic_energy_and_motion": "F 79%, Be 20%"}, {"frequency_cm-1": 349, "symmetry": "E", "area_percent_of_strongest": 18, "kinetic_energy_and_motion": "O 72%, F 21%"}, {"frequency_cm-1": 658, "symmetry": "E", "area_percent_of_strongest": 25, "kinetic_energy_and_motion": "Be 69%, O 24%"}, {"frequency_cm-1": 751, "symmetry": "E", "area_percent_of_strongest": 1, "kinetic_energy_and_motion": "Be 82%, O 17%"}, {"frequency_cm-1": 798, "symmetry": "E", "area_percent_of_strongest": "<1", "kinetic_energy_and_motion": "O 72%, Be 25%"}, {"frequency_cm-1": 860, "symmetry": "A1", "area_percent_of_strongest": 32, "kinetic_energy_and_motion": "Be 76%, F 21%"}, {"frequency_cm-1": 991, "symmetry": "A1", "area_percent_of_strongest": 89, "kinetic_energy_and_motion": "O 96%"}, {"frequency_cm-1": 1306, "symmetry": "E", "area_percent_of_strongest": 3, "kinetic_energy_and_motion": "B 74%, O 25%; stretches B–O"}], "optical_modes_by_where_symmetry_allows_them": {"Raman": "3A1", "infrared": "5A2", "Raman and infrared": "8E"}, "mean_electronic_permittivity": 2.67}, "ground_state": {"method": "r²SCAN", "program": "dft", "energy_above_hull_meV_per_atom": 0, "magnetic_order": "none"}, "notes_on_the_results": {"notes": ["Its lines under 50 cm⁻¹ aren't counted among the strongest, in the shares or in the efficiencies. They lie close to the laser's own line, and their areas go nearly as the inverse square of an unsure frequency. As calculated, and in percent of the strongest line above 50 cm⁻¹, the area is 33 at 49 cm⁻¹.", "The line at 991 cm⁻¹ is 89% as strong as the strongest, so a small error could make them change places.", "Polar modes are given at their transverse frequencies, with only the Raman area that is scattered within about 15 cm⁻¹ of those. Their longitudinal and oblique waves scatter at other frequencies, up to 1384 cm⁻¹, and are left out of the lines, the total and the shares."]}, "run_times": {"this_property": ["r²SCAN DFPT Γ-point phonons, permittivity and Born charges with their ground state (9 atoms, 108 k-points, further k-points of its own for the field's response): 8 s on 16 vCPUs (AMD EPYC).", "r²SCAN DFPT Raman tensors and χ⁽²⁾ with their ground state (9 atoms, 4×4×4 k-mesh, 5×5×5 k-mesh for the density and further k-points of its own for the field's response): 15 s on 16 vCPUs (AMD EPYC).", "Together these used 6.1 vCPU-minutes."]}}